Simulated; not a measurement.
{"formula": "FeCo2Pt6", "space_group": "Fmmm", "property": "electric field gradients and quadrupole couplings", "method": {"name": "r²SCAN", "program": "dft", "known_error": "These runs use the DFT code's usual PAW data, as the ground state did."}, "notes": ["The gradients are for atoms at rest. Vzz is the tensor's principal value of largest size. A coupling is the size of eQVzz/h, for the isotope's tabulated quadrupole moment Q (Stone, IAEA, INDC(NDS)-0833, 2021). A site's number counts its element's sites in the structure's order.", "Spin–orbit coupling is left out, which can move the gradients at and beside Pt. In our tests it moved some heavy elements' by next to nothing, and Bi's in Bi₂Se₃ by over half.", "The gradients are those of the magnetic state, whose order, uneven filling of the orbitals or slight distortion can give a site a gradient or an asymmetry that the structure's symmetry forbids. Where it makes a site's atoms differ, the largest is given. An NQR line leaves out the hyperfine field of that order, which would split it.", "The remaining notes are on the crystal's structure and ground state.", "r²SCAN can give a metal moments that are too large, or that the real one lacks, and can choose the wrong order."], "caution": "Some of these results are doubtful; see the notes after them.", "values": {"sites": {"Fe": {"Vzz_1e21_V_per_m2": -1.0, "asymmetry": 0.04}, "Co": {"Vzz_1e21_V_per_m2": -3.91, "asymmetry": 0.05, "isotope": "59Co", "quadrupole_coupling_size_MHz": 39.7, "highest_NQR_line_MHz": 8.51}, "Pt1": {"Vzz_1e21_V_per_m2": 7.1, "asymmetry": 0.2, "Vzz_axis": "along b"}, "Pt2": {"Vzz_1e21_V_per_m2": 7.01, "asymmetry": 0.1, "Vzz_axis": "along b"}}}, "structure": {"cell": {"a": 3.854, "b": 11.452, "c": 11.562}, "sites": [["Fe", "4a", 0, 0, 0], ["Co", "8i", 0, 0, 0.334], ["Pt", "8h", 0, 0.3421, 0], ["Pt", "16m", 0, 0.1577, 0.167]], "relaxed_in": "r²SCAN", "starting_structure": "a guess, made by putting other elements into another crystal's structure, and relaxing or resizing it with learned potentials"}, "ground_state": {"method": "r²SCAN", "program": "dft", "energy_above_hull_meV_per_atom": 0, "magnetic_order": "ferromagnetic"}, "notes_on_the_results": {"notes": ["By Löwdin's projections in the DFT code, Pt1's d orbitals hold 9.04 electrons, and dxy + dx²−y² − (dxz + dyz)/2 − dz² is −0.05, with z along the axis of Vzz; Pt2's d orbitals hold 9.03 electrons, and dxy + dx²−y² − (dxz + dyz)/2 − dz² is −0.05, with z along the axis of Vzz. These counts move charge from anions to cations, so they compare only between sites with like neighbours, and to about 0.03 electron. A positive imbalance makes Vzz more positive, but uneven p orbitals, which aren't counted, often outweigh it.", "The gradient at Pt1 and Pt2 is what is left of large parts that cancel.", "At Fe and Co, a coarser mesh of k-points may change the gradient by up to a quarter, or by 0.04 × 10²¹ V/m² where it is small.", "We haven't compared a gradient at Pt1 and Pt2 with measurement, so the known error doesn't cover it."]}, "run_times": {"this_property": ["r²SCAN single point with electric field gradients (9 atoms, 3,000 k-points, spin-polarised): 3.0 min on 16 vCPUs (Intel Xeon).", "r²SCAN single point with electric field gradients on a coarser k-mesh as a check (9 atoms, 1,536 k-points, spin-polarised): 2.5 min on 16 vCPUs (Intel Xeon).", "r²SCAN single point (9 atoms, 1,296 k-points, spin-polarised): 88 s on 16 vCPUs (AMD EPYC).", "Together these used 1.9 vCPU-hours."]}}